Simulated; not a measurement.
{"formula": "K2Se", "space_group": "Fm-3m", "property": "relaxed structure and ground state", "method": {"name": "PBE", "program": "VASP 6.6.1", "in_general": "The crystal is relaxed with density functional theory in VASP, a plane-wave PAW code, using PBE, a GGA functional, with spin. DFT starts from a learned potential's guess (PET-MAD or PET-OMat) where that lies near the starting structure, and from the starting structure too where the guess goes far. A few collinear magnetic orders are tried wherever a moment survives, and the relaxation keeps the starting symmetry unless such an order lowers it. All this is at 0 K, for perfectly ordered crystals, without zero-point energy, spin–orbit coupling, a Hubbard U or long-range dispersion forces. VASP gives the energies, forces and stresses, and our own optimiser moves the atoms and the cell, with the stress corrected for the finite cutoff."}, "values": {"volume_Å3_per_atom": 38.69, "density_g_per_cm3": 2.25, "formation_energy_eV_per_atom": -1.111, "band_gap_eV": 2.1, "least_direct_gap_eV": 2.21, "magnetic_order": "none"}, "structure": {"cell": {"a": 7.743}, "sites": [["K", "8c", 0.25, 0.25, 0.25], ["Se", "4a", 0, 0, 0]], "relaxed_in": "PBE", "starting_structure": "a measured one from the Crystallography Open Database", "before_relaxation": {"space_group": "Fm-3m", "cell": {"a": 7.676}, "sites": [["K", "8c", 0.25, 0.25, 0.25], ["Se", "4a", 0, 0, 0]]}}, "measured": ["Measured at an unlisted temperature: a = 7.676 Å (Zintl et al., Zeitschrift für Elektrochemie und angewandte physikalische Chemie 40, 588, 1934; COD 1011376). Cells that old were often given in kX units, and so may be 0.2% too short. The relaxed volume is 2.6% larger."], "notes_on_the_results": {"notes": ["Relaxed K₂Se: space group Fm-3m, 3 atoms in the primitive cell, 38.69 Å³ per atom, 2.25 g/cm³", "Neighbours: K has 4 Se at 3.35 Å [KSe₄ tetrahedron]. Se has 8 K at 3.35 Å [SeK₈ cube]. The shortest K–K distance is 3.87 Å.", "Formation energy: −1.111 eV per atom, from bcc K (space group Im-3m) and trigonal Se (space group P3_121).", "Magnetism: no moments survive from a start with parallel spins.", "Band gap (PBE): 2.10 eV, indirect, from X to Γ. The least direct gap is 2.21 eV, at Γ."]}, "run_times": {"this_calculation": ["VASP, PBE single point (3 atoms, 4×4×4 k-mesh, spin-polarised, light settings): 5 s on 16 vCPUs (AMD EPYC).", "The learned potential PET-OMat, finite-difference Hessian to precondition DFT's relaxation, 2 runs (3 atoms): 10 to 11 s each on 4 vCPUs (AMD EPYC).", "VASP, PBE relaxation, 2 runs (3 atoms, 3 steps): 11 s (6×6×6 k-mesh) and 20 s (4×4×4 k-mesh) on 16 vCPUs (AMD EPYC).", "VASP, PBE single point with band energies (3 atoms, 5×5×5 k-mesh, bands at 47 k-points): 20 s on 16 vCPUs (AMD EPYC).", "Together these used 16 vCPU-minutes."]}}